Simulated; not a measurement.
{"formula": "Ca2YAgS4", "space_group": "P2/m", "property": "relaxed structure and formation energy", "method": {"name": "r²SCAN", "program": "dft", "known_error": "On compounds other than oxides and halides in our tests, it missed measured formation enthalpies by 0.06 eV per atom and volumes by 1.6% on average. Its competing phases and elements may have used any of our builds. Put on one zero, their energies agreed within 0.13 meV per atom in nine of ten, but about one magnetic run in fifty ended in another state."}, "notes": ["A learned potential took the relaxation's first steps, and DFT finished it. No distortion of lower symmetry was looked for, except any that an order of spins or orbitals brings, so the crystal may be unstable against one.", "The hull is built from a list of measured and predicted phases of these elements, in the same method. Most of those were relaxed by a learned potential and then loosely by DFT, which in a few left the potential's cell as it was.", "In our tests the cohesive energies of 22 transition metals missed by 0.4 eV per atom on average, and a compound carries its elements' errors in proportion.", "A label such as Ca1 counts that element's sites, in the structure's order.", "Our list of phases has no other structure of this formula, so none was compared.", "r²SCAN puts Cu's and Ag's filled d levels too high, so such a compound's gap is typically 0.6 to 1.1 eV too narrow, and can close."], "values": {"formation_energy_eV_per_atom": -1.966, "energy_above_hull_meV_per_atom": 47, "cohesive_energy_eV_per_atom": 4.84, "band_gap_eV": 1.29, "gap_is_direct": false, "least_direct_gap_eV": 1.73, "density_g_per_cm3": 3.78, "volume_Å3_per_atom": 22.26, "magnetic_order": "none", "dimensions_of_bonding": 3, "is_polar": false, "nearest_neighbours_Å": {"Y–S": 2.74, "Ca–S": 2.78, "Ag–S": 2.83}, "neighbours": {"Ag": "6 S at 2.83 Å [AgS₆ octahedron]", "Ca1": "6 S at 2.86 Å [CaS₆ octahedron]", "Ca2": "6 S (2 at 2.78 and 4 at 2.81 Å) [CaS₆ octahedron]", "Y": "6 S (2 at 2.74 and 4 at 2.78 Å) [YS₆ octahedron]", "S1": "2 Y at 2.78 Å, 3 Ca (1 at 2.78 and 2 at 2.86 Å) and 1 Ag at 2.83 Å", "S2": "1 Y at 2.74 Å, 3 Ca (2 at 2.81 and 1 at 2.86 Å) and 2 Ag at 2.83 Å"}, "shortest_distances_of_other_pairs_Å": {"Ag–Ca": 3.97, "Ca–Y": 3.97, "Ag–Y": 3.97, "Ca–Ca": 3.97}, "lowest_mixture_of_other_formulas": [{"formula": "CaS", "space_group": "Fm-3m", "share_of_atoms": 0.5, "formation_energy_eV_per_atom": -2.461, "structure_is_from": "the Materials Project"}, {"formula": "YAgS2", "space_group": "Pnma", "share_of_atoms": 0.5, "formation_energy_eV_per_atom": -1.566, "structure_is_by_analogy": true}], "energy_above_that_mixture_meV_per_atom": 47}, "structure": {"cell": {"a": 6.87, "b": 4.003, "c": 6.863, "beta": 109.38}, "sites": [["Ag", "1a", 0, 0, 0], ["Ca", "1e", 0.5, 0.5, 0], ["Ca", "1g", 0.5, 0, 0.5], ["Y", "1f", 0, 0.5, 0.5], ["S", "2m", 0.2446, 0, 0.7402], ["S", "2n", 0.2463, 0.5, 0.2568]], "relaxed_in": "r²SCAN", "before_relaxation": {"source": "a calculated one from the Alexandria database", "space_group": "P2/m", "cell": {"a": 6.895, "b": 4.015, "c": 6.899, "beta": 109.63}, "sites": [["Ag", "1a", 0, 0, 0], ["Ca", "1e", 0.5, 0.5, 0], ["Ca", "1g", 0.5, 0, 0.5], ["Y", "1f", 0, 0.5, 0.5], ["S", "2m", 0.2458, 0, 0.739], ["S", "2n", 0.245, 0.5, 0.256]]}}, "notes_on_the_results": {"notes": ["Through its 6 S, Ag shares edges with 2 Ag, 6 Ca and 4 Y, and corners with 6 Ca. Through its 6 S, Ca1 shares edges with 4 Ag, 6 Ca and 2 Y, and corners with 6 Y. Through its 6 S, Ca2 shares edges with 2 Ag, 6 Ca and 4 Y, and corners with 6 Ag. Through its 6 S, Y shares edges with 4 Ag, 6 Ca and 2 Y, and corners with 6 Ca.", "The formation energy is relative to fcc Ag, fcc Ca, hcp Y (ferromagnetic in r²SCAN, unlike the real metal; the moments lower that metal by about 40 meV per Y atom) and orthorhombic S₈.", "No moments survive from a start with parallel spins.", "The band gap is indirect, from the zone-boundary point k = (0, 0, 0.5) to Γ. The least direct gap lies at a point near k = (0.18, 0.03, −0.09). Here k is in the reciprocal axes of the conventional cell."]}, "run_times": {"relaxation_and_ground_state": ["The learned potential PET-MAD, first guess at the structure, which DFT may not use (8 atoms): 15 s on 4 vCPUs (AMD EPYC).", "r²SCAN single point, 2 runs (8 atoms): 12 s (54 k-points, spin-polarised) and 17 s (240 k-points) on 4 vCPUs (AMD EPYC).", "r²SCAN relaxation (8 atoms, 54 k-points, 5 steps): 12 s on 4 vCPUs (AMD EPYC).", "r²SCAN single point with band energies, 5 runs (8 atoms, 54 k-points): from 8 s (bands at 15 k-points) to 16 s (bands at 116 k-points) on 4 vCPUs (AMD EPYC), summing to 55 s.", "Together these used 7.4 vCPU-minutes."]}}